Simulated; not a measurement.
{"formula": "CsAg2Hg2F7", "space_group": "I4/mmm", "property": "optical response and colour of a metal", "method": {"name": "r²SCAN", "program": "dft", "known_error": "In our tests on 21 metals, its reflectance near 633 nm missed the measured one by 4 percentage points in the median, but by 19 to 28 in copper, TiN and AuAl₂, and in an earlier test by 38 in VN."}, "notes": ["The spectrum is that of independent particles, without local fields or spin–orbit coupling. The free electrons' damping isn't calculated, but taken as 0.1 eV. The transitions between bands are smeared by 0.1 eV, and their lifetimes, which would smooth peaks and dips, are left out.", "A reflectance is a flat surface's at normal incidence, and the colour is that of its mirror reflection in daylight. They and ε are means over polarisations. The film is free-standing and has that mean ε, and the sunlight is AM1.5G. The sphere is far smaller than the wavelength, and a value for a range is a mean over photon energy.", "The remaining notes are on the crystal's structure and ground state.", "r²SCAN puts Cu's and Ag's filled d levels too high, so such a compound's gap is typically 1 to 2 eV too narrow, and can close."], "caution": "Some of these results are doubtful; see the notes after them.", "structure": {"cell": {"a": 4.702, "c": 19.378}, "sites": [["Cs", "2a", 0, 0, 0], ["Ag", "4d", 0, 0.5, 0.25], ["Hg", "4e", 0, 0, 0.3848], ["F", "2b", 0, 0, 0.5], ["F", "4e", 0, 0, 0.2671], ["F", "8g", 0, 0.5, 0.1171]], "relaxed_in": "r²SCAN", "starting_structure": "a calculated one from the Alexandria database"}, "values": {"unscreened_plasma_energy_of_free_electrons_eV": null, "polarisation_of_plasmon_and_onset": "none, as they are those of the mean ε", "lowest_plasmon_eV": null, "interband_onset_eV": 3.37, "reflectance_percent": {"450 nm": 10, "550 nm": 10, "633 nm": 10, "650 nm": 10}, "permittivity_at_633_nm": {"ε1": 3.6, "ε2": 0.4}, "interband_ε2": {"0.5 eV": 0.0, "0.75 eV": 0.0, "1 eV": 0.0, "1.25 eV": 0.06, "1.5 eV": 0.31, "2 eV": 0.4, "3 eV": 0.53, "5 eV": 1.7}, "colour_CIELAB": {"L*": 37, "a*": 1, "b*": -2, "C*": 2}, "sunlight_absorbed_by_an_opaque_piece_percent": 90, "daylight_through_a_10_nm_film_percent": 94, "width_of_hyperbolic_range_eV": 0.0, "absorption_of_a_small_sphere_in_water_um2_per_um3": {"400 to 700 nm": 2.2, "700 to 1350 nm": 0.56}, "mean_interband_ε2_from_800_to_2500_nm": 0.07}, "ground_state": {"method": "r²SCAN", "program": "dft", "energy_above_hull_meV_per_atom": 50, "magnetic_order": "none"}, "notes_on_the_results": {"notes": ["In this method it is a semimetal, whose few free carriers depend on how the Fermi level is smeared. Their plasma energy comes out about 0.2 eV, which is too rough to count as a value, and the plasmon gets none either.", "Up to 8 eV, the mean ε₂ of the transitions between bands has a local peak of 2.4 at 4.6 eV. It first reaches 1 at 3.37 eV.", "Between 0.5 and 5 eV, a small sphere of it in water absorbs with its most prominent peak at 4.80 eV, where its cross-section for each volume is 28 μm² per μm³ and ε is 1.9 + 2.6i for the polarisation that absorbs most. The sphere's plasmon needs ε₁ near −3.5 and a small ε₂.", "The remaining notes are on the crystal's structure and ground state.", "Spin–orbit coupling takes the ground state's density of states at the Fermi level from 0.03 to 0.08 per eV per atom."]}, "run_times": {"this_property": ["r²SCAN single point with independent-particle optics (12 atoms, 392 k-points, 196-point k-mesh for the optics, 132 bands, k·p interpolation between the k-points): 86 s on 4 vCPUs (Intel Xeon)."]}}